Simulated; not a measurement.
{"formula": "RbCdCl3", "space_group": "Pnma", "property": "refractive index and optical absorption", "method": {"name": "r²SCAN+rVV10 by independent particles, moved to HSE06's gap, without excitons, local fields, phonons or spin–orbit coupling", "program": "dft", "known_error": "In our tests on 54 crystals with direct gaps over 1.2 eV, it missed the refractive index measured below the gap by 3% on average, while Abbe numbers were about a quarter too high, and absorption near the edge was often only half the measured."}, "notes": ["The onsets rest on HSE06's gap, which is too narrow in such halides, and leave out excitons, which lower a real edge and so take back part of that error. In our tests on five, that gap lay from 1.5 eV under the measured edge of absorption to 0.3 above it.", "The remaining notes are on the crystal's structure and ground state.", "The gap of a halide in r²SCAN+rVV10 is typically 25 to 35% too narrow, by our tests."], "caution": "The crystal's structure or ground state is in some doubt; see the notes after the results.", "values": {"refractive_index_at_long_wavelengths": 1.75, "electronic_permittivity": 3.07, "refractive_index_at_589_nm": 1.78, "refractive_index_at_589_nm_by_polarisation": {"along a": 1.77, "along b": 1.79, "along c": 1.78}, "birefringence_at_long_wavelengths": 0.018, "birefringence_at_589_nm": 0.019, "abbe_number": 41, "onset_of_direct_absorption_at_1_per_μm_eV": 5.31, "onset_above_band_gap_eV": 0.19, "onset_of_direct_absorption_at_10_per_μm_eV": 5.98, "direct_absorption_at_589_nm_per_μm": 0, "efficiency_of_an_ideal_solar_cell_0.5_μm_thick_by_direct_absorption_percent": 0.0}, "measured": ["Measured: refractive index 1.696 (powder, at 589 nm, middle principal value, grain immersion in white light).", "Measured: refractive index 1.736 (powder, at 589 nm, greatest principal value, grain immersion in white light).", "Measured: refractive index 1.694 (powder, at 589 nm, least principal value, grain immersion in white light)."], "structure": {"cell": {"a": 8.882, "b": 4.017, "c": 14.893}, "sites": [["Rb", "4c", 0.0745, 0.25, 0.1736], ["Cd", "4c", 0.334, 0.25, 0.9434], ["Cl", "4c", 0.2125, 0.25, 0.7909], ["Cl", "4c", 0.331, 0.25, 0.5043], ["Cl", "4c", 0.4737, 0.25, 0.1012]], "relaxed_in": "r²SCAN+rVV10", "starting_structure": "a measured one from the Crystallography Open Database"}, "ground_state": {"method": "r²SCAN+rVV10", "program": "dft", "energy_above_hull_meV_per_atom": 0, "magnetic_order": "none"}, "notes_on_the_results": {"notes": ["Every transition is moved up by 0.83 eV, which makes the least direct gap 5.24 eV, as in HSE06. The band gap in HSE06 is 5.12 eV, and without phonons nothing is absorbed between the two.", "The transition across r²SCAN+rVV10's least direct gap, at Γ, is weak: its Kane energy 2|p|²/m is 0.99 eV, as a mean over polarisations (0.00 along a, 3.0 along b and 0.00 along c). That is summed over the 2 transitions within about 0.03 eV of the lowest. The first transition at that point whose mean Kane energy is 1 eV or more lies 0.08 eV higher.", "Some polarisation reaches 1 per μm at 5.26 eV, and at 5.51 eV all of them do, a spread of 0.24 eV. By axis, it is first reached at 5.30 eV along a, 5.26 eV along b and 5.51 eV along c.", "Up to 12 eV, the mean ε₂, smoothed, has peaks of 1.7 at 6.9 eV and 4.7 at 8.6 eV.", "The remaining notes are on the crystal's structure and ground state.", "Learned potentials relaxed some other structures of this formula and put them higher, and DFT didn't calculate them, so one may still be lower."]}, "run_times": {"this_property": ["HSE06 single point with band energies (20 atoms, 18 k-points, bands at 7 k-points): 51 s on 16 vCPUs (AMD EPYC).", "r²SCAN+rVV10 single point with independent-particle optics, 2 runs (20 atoms, 36 k-points): 51 s (1 k-point for the optics, 48 empty bands) and 11 min (96 empty bands) on 4 vCPUs (AMD EPYC).", "Together these used 61 vCPU-minutes."]}}